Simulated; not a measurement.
{"material": "amorphous Hf₄₀Si₃₇Al₂₃ oxide", "family": "amorphous high-κ oxides", "design": {"base": "Hf", "second": "Al", "second_percent": 23, "third": "Si", "third_percent": 37, "fourth": null, "fourth_percent": 0, "nitrogen": 0}, "nominal_atomic_percent": {"Al": 7.97, "Hf": 13.86, "O": 65.34, "Si": 12.82}, "method": "One cell of this glass, which learned potentials quenched from the melt and DFT then relaxed. One cell's values scatter about the glass's. Springs kept the hot anions from pairing. So fast a quench leaves more disorder than a real glass has, and the composition may really crystallise or unmix. VASP then calculated the cells in r²SCAN+rVV10 at one k-point, without spin. A cell counts as relaxed if no force is over 0.15 eV/Å. A learned potential proposes how the ions follow a strain or a field, and directions in which it slides are pinned. That can leave one cell's modulus a fifth too high. The moduli are Voigt's averages, an upper bound. Neighbours are counted within 1.32 times the cation's usual distance to its three nearest anions, and their means are over the cations. The mean bond length averages each kind of bond's median. The formation energy is from the elements' crystals and molecules, whose runs had their own cutoff and k-meshes, with no correction. The electrons' responses are plain r²SCAN's. The spectrum is of independent electrons on a finer mesh, with the empty bands raised by HSE06's shift. Tauc's line is fitted where α is 30,000 to 200,000 per cm, and no gap is given where it ends well below the cells' lowest transitions. The index is at 633 nm, from ε∞ in a finite field, with that spectrum's dispersion.", "check_against_measurements": {"summary": "Against measurements on dense films and bulk glasses of oxides and oxynitrides, this method's mean error, and its root-mean-square error in a change, were: density 1% low and 5% (45 cases); Young's modulus 18% low and 21% (29 cases); index 1% high and 3% (34 cases); dielectric constant κ 3% low and 37% (76 cases); Tauc gap 13% low and 23% (31 cases, and 1 with no value). Over amorphous materials of all sorts, they were 1% high and 2% for 50 bond lengths, and 1% high and 13% for 53 coordination numbers. No formation energy or thermal conductivity was compared.", "properties": {"density": {"bar": "met", "least_change_taken_as_resolved": "12%"}, "Young's modulus": {"bar": "missed, with an error in a change of 21% (23% among films), against a bar of 11% and 64% for predicting no change", "least_change_taken_as_resolved": "26%"}, "refractive index": {"bar": "missed, with an error in a change of 4.1% among films, against a bar of 3.5% and 19% for predicting no change", "least_change_taken_as_resolved": "7%"}, "dielectric constant κ": {"bar": "missed, with an error in a change of 37% (45% among films), against a bar of 15% and 90% for predicting no change", "least_change_taken_as_resolved": "57%"}, "Tauc gap": {"bar": "missed, with an error in a change of 23%, against a bar of 9% and 39% for predicting no change", "least_change_taken_as_resolved": "26%"}, "mean bond length": {"bar": "missed, with an error in a change of 2.7% among films, against a bar of 2% and 22% for predicting no change", "least_change_taken_as_resolved": "4%"}, "mean coordination number": {"bar": "missed, with an error in a change of 13% (15% among films), against a bar of 10% and 69% for predicting no change", "least_change_taken_as_resolved": "17%"}}}, "atoms_in_the_cell": {"Al": 8, "Hf": 14, "O": 66, "Si": 13}, "density_g_per_cm3": 5.685, "youngs_modulus_gpa": 129.915, "mean_coordination": 5.114, "mean_bond_length_angstrom": 1.907, "formation_energy_ev_per_atom": -3.3, "static_dielectric_constant": 11.817, "refractive_index": 1.814, "tauc_gap_ev": 5.809, "bulk_modulus_gpa": 93.013, "shear_modulus_gpa": 51.26, "electronic_dielectric_constant": 3.223, "hse06_gap_between_levels_at_gamma_ev": 5.644, "failures": [], "structure_from_the_learned_potential": {"cubic_cell_side_angstrom": 10.697, "positions_angstrom": {"Al": [[5.765, 1.448, 4.337], [9.939, 7.321, 3.589], [1.992, 10.413, 6.597], [5.479, 8.943, 3.619], [9.361, 5.4, 5.904], [1.333, 10.275, 9.356], [10.645, 1.88, 7.311], [4.851, 6.678, 5.649]], "Hf": [[10.341, 4.565, 8.853], [0.478, 3.361, 4.248], [3.229, 8.204, 0.978], [1.798, 0.595, 1.552], [2.245, 8.576, 4.332], [5.742, 10.592, 1.263], [2.218, 4.799, 6.719], [8.421, 9.899, 8.112], [8.112, 2.034, 2.193], [6.175, 5.54, 1.369], [4.248, 5.74, 9.432], [9.654, 10.674, 5.073], [1.716, 4.673, 0.907], [4.367, 2.829, 1.603]], "O": [[4.23, 2.215, 3.783], [4.957, 9.033, 7.719], [5.08, 9.964, 10.186], [4.681, 6.679, 0.453], [9.84, 2.496, 8.861], [8.35, 4.368, 4.97], [3.224, 7.611, 9.285], [1.049, 0.576, 7.786], [5.012, 8.786, 1.914], [9.327, 0.611, 6.948], [3.907, 0.863, 1.316], [9.66, 6.048, 2.432], [9.145, 2.007, 0.545], [2.354, 3.243, 5.323], [0.651, 8.66, 8.959], [1.562, 6.847, 0.305], [10.455, 4.447, 0.41], [5.943, 5.391, 8.445], [8.652, 1.022, 3.796], [0.839, 7.321, 4.197], [6.958, 0.41, 8.399], [3.355, 5.705, 4.938], [1.668, 1.684, 3.492], [2.712, 4.628, 9.96], [0.864, 9.996, 5.19], [6.22, 1.877, 1.464], [8.333, 9.205, 6.08], [10.551, 0.033, 1.813], [6.679, 2.891, 3.808], [2.941, 9.989, 8.471], [5.698, 10.676, 3.423], [6.466, 2.963, 7.671], [9.492, 9.036, 3.363], [7.862, 10.51, 1.565], [5.257, 4.127, 0.275], [4.344, 8.146, 4.691], [7.591, 6.548, 0.422], [9.581, 10.635, 9.558], [6.122, 1.054, 5.946], [2.477, 8.666, 6.525], [9.874, 3.385, 2.711], [2.454, 9.608, 2.655], [0.344, 4.948, 5.514], [1.605, 4.81, 3.023], [0.92, 1.137, 10.349], [2.942, 7.066, 2.69], [9.08, 5.126, 7.577], [6.495, 7.136, 6.125], [7.05, 8.316, 3.895], [3.117, 0.641, 5.6], [3.951, 4.108, 7.522], [9.97, 6.603, 9.811], [4.639, 1.115, 8.18], [4.026, 4.739, 2.409], [8.975, 6.947, 5.095], [0.943, 3.526, 7.64], [5.774, 4.676, 5.756], [7.872, 4.175, 1.519], [10.588, 1.996, 5.518], [9.366, 8.473, 0.831], [2.135, 9.728, 0.207], [1.143, 6.015, 8.323], [8.061, 8.276, 9.174], [6.382, 5.517, 3.407], [3.853, 6.658, 7.187], [2.344, 2.808, 1.221]], "Si": [[3.499, 8.226, 7.755], [4.552, 10.287, 8.716], [7.623, 7.916, 5.326], [5.588, 4.269, 7.366], [9.406, 4.642, 1.739], [6.837, 4.383, 4.47], [3.01, 5.588, 3.355], [0.854, 7.184, 9.518], [9.291, 9.725, 1.864], [8.68, 7.496, 10.42], [2.865, 1.855, 4.601], [6.084, 1.413, 7.487], [10.01, 1.392, 10.083]]}}, "structure_relaxed_by_dft": {"cubic_cell_side_angstrom": 10.65, "positions_angstrom": {"Al": [[5.799, 1.434, 4.353], [9.921, 7.291, 3.547], [1.967, 10.351, 6.597], [5.478, 8.919, 3.646], [9.359, 5.372, 5.857], [1.13, 10.264, 9.302], [10.565, 1.927, 7.232], [4.858, 6.637, 5.652]], "Hf": [[10.296, 4.598, 8.791], [0.504, 3.362, 4.191], [3.217, 8.259, 0.952], [1.784, 0.668, 1.516], [2.254, 8.562, 4.287], [5.696, 10.523, 1.261], [2.23, 4.766, 6.693], [8.505, 9.824, 8.092], [8.053, 2.0, 2.172], [6.14, 5.597, 1.383], [4.251, 5.599, 9.425], [9.602, 0.003, 5.037], [1.639, 4.731, 0.903], [4.362, 2.835, 1.615]], "O": [[4.241, 2.182, 3.772], [4.854, 8.904, 7.788], [4.77, 9.716, 10.265], [4.648, 6.722, 0.377], [9.754, 2.536, 8.776], [8.36, 4.33, 4.919], [2.91, 7.505, 9.187], [0.999, 0.621, 7.719], [5.029, 8.716, 1.956], [9.235, 0.661, 6.902], [3.881, 0.868, 1.301], [9.666, 5.988, 2.413], [8.99, 2.009, 0.468], [2.362, 3.209, 5.299], [0.564, 8.617, 8.816], [1.555, 6.839, 0.356], [10.36, 4.387, 0.386], [5.954, 5.332, 8.415], [8.442, 0.984, 3.825], [0.869, 7.288, 4.137], [6.986, 0.31, 8.44], [3.386, 5.676, 4.93], [1.678, 1.673, 3.464], [2.591, 4.618, 9.879], [0.858, 9.966, 5.155], [6.183, 1.86, 1.402], [8.37, 9.137, 6.099], [10.456, 0.155, 1.847], [6.63, 2.905, 3.763], [2.81, 9.936, 8.393], [5.667, 10.647, 3.388], [6.459, 2.874, 7.69], [9.478, 9.01, 3.343], [7.815, 10.432, 1.528], [5.191, 4.19, 0.232], [4.349, 8.121, 4.714], [7.62, 6.555, 0.473], [9.736, 10.607, 9.505], [6.05, 0.985, 5.978], [2.421, 8.579, 6.456], [9.818, 3.324, 2.667], [2.464, 9.597, 2.597], [0.384, 4.936, 5.458], [1.669, 4.796, 3.005], [0.933, 1.3, 10.32], [2.996, 7.063, 2.671], [9.019, 5.128, 7.518], [6.498, 7.091, 6.125], [7.059, 8.338, 3.92], [3.109, 0.596, 5.579], [3.965, 4.038, 7.519], [10.024, 6.562, 9.761], [4.657, 1.032, 8.295], [4.141, 4.753, 2.444], [8.967, 6.91, 5.049], [0.923, 3.507, 7.566], [5.788, 4.621, 5.745], [7.779, 4.167, 1.528], [10.515, 1.993, 5.431], [9.436, 8.457, 0.823], [1.981, 9.717, 0.181], [1.139, 5.983, 8.176], [8.081, 8.233, 9.161], [6.413, 5.569, 3.419], [3.843, 6.58, 7.18], [2.373, 2.878, 1.252]], "Si": [[3.393, 8.121, 7.696], [4.397, 10.158, 8.76], [7.631, 7.872, 5.331], [5.605, 4.191, 7.35], [9.327, 4.597, 1.716], [6.837, 4.382, 4.443], [3.066, 5.591, 3.34], [1.04, 7.186, 9.397], [9.27, 9.704, 1.851], [8.751, 7.449, 10.383], [2.874, 1.823, 4.583], [6.085, 1.312, 7.538], [9.976, 1.485, 10.021]]}}, "run_times": ["melt and quench on the learned potential PET-MAD-S 1.6 (with VASP's single points, to correct its pressure), 6 runs (101 atoms): 5,868 to 7,641 s each on 4 vCPUs (AMD EPYC).", "r²SCAN+rVV10 relaxation in VASP, 6 runs (101 atoms): 303 to 621 s each on 16 vCPUs (AMD EPYC, Intel Xeon).", "r²SCAN response to a field in VASP, 4 runs (101 atoms): 960 to 1,529 s each on 16 vCPUs (AMD EPYC).", "r²SCAN+rVV10 force constants in VASP, 4 runs (101 atoms): 425 to 1,202 s each on 16 vCPUs (AMD EPYC, Intel Xeon).", "r²SCAN+rVV10 elastic constants in VASP, 6 runs (101 atoms): 763 to 1,156 s each on 16 vCPUs (AMD EPYC, Intel Xeon).", "HSE06 levels in VASP, 4 runs (101 atoms): 136 to 212 s each on 16 vCPUs (AMD EPYC, Intel Xeon).", "r²SCAN optical spectrum in VASP, 4 runs (101 atoms): 438 to 664 s each on 16 vCPUs (AMD EPYC)."]}